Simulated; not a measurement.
{"property": "XPS core-level shifts at a defect", "host": "wurtzite AlN", "formula": "AlN", "space_group": "P6_3mc", "defect": "Be on a site of Al next to Ge on a site of Al", "symbol": "Be_Al–Ge_Al(0)", "charge": 0, "series": ["Core-level shifts of Be in wurtzite AlN", "Core-level shifts of Ge in wurtzite AlN", "Core-level shifts of the host's atoms around a guest on a site of Al next to Ge on a site of Al in wurtzite AlN"], "method": "Every value is calculated by DFT, and not measured, in the plane-wave PAW program VASP 6.6.1. The cell has 160 sites, on a lattice from r²SCAN in our DFT code, with one mean-value k-point, a cutoff of 410 eV, a finer grid for the density than usual and the PAW files Al_GW, Be_GW, Ge_d_GW and N. The start is the lowest state of this charge in an earlier search of many sites, shapes and spins, in r²SCAN and HSE06. Its relaxation is in the meta-GGA r²SCAN, as a closed shell. That state's bonds, charges and core levels are used to choose at most three atoms, within 5.5 Å of the defect. On that structure, r²SCAN, the screened hybrid HSE06 and the GGA PBEsol give each one's binding energy as the difference of two total energies (ΔSCF), without and with a whole core hole. Its electron leaves the cell, the valence electrons relax, and the atoms and the other core electrons are held. The hole has no spin, and there is no spin–orbit coupling. Such an energy holds a constant of the PAW file, so only its shift is given, from a reference in the same supercell. Our own code aligns each cell with the perfect one by its far atoms' core levels, and takes out the potential of a charged defect's images, as Kumagai and Oba's point charges (Phys. Rev. B 89, 195205) in the crystal's calculated static permittivity. Bader charges are from critic2, with the smooth valence density summed in the whole density's basins, so they can differ from all-electron ones. The warm-ups start from neutral atoms' density, which in a charged cell draws a harmless warning from VASP's mixer (BRMIX).", "definitions": "A positive shift is to a higher binding energy. It's that between two peaks of one sample, with one Fermi level, in the limit of few defects. A defect that moves the Fermi level also moves all the peaks together, which isn't counted. A charged defect's own potential is counted, with no screening by free carriers or by a nearby defect of the other sign. The initial-state part is from the Kohn–Sham core level in the ground state, and the screening part is the rest, which is negative where the electrons screen the hole better than at the reference. The final state is the one that an SCF with a closed shell reached, and there are no satellites, widths or intensities. Few atoms lie beside a dilute defect, so a shift doesn't show that its peak could be seen. A small v is a vacancy.", "lab_check": "This method missed its lab check, whose mark was a mean miss of 25%. On 36 shifts of a host's atom with one or two known bonds changed, r²SCAN's mean miss was 0.63 eV, or 56% of the measured shifts' mean size (59% in HSE06 and 52% in PBEsol). Of the 34 that were measured at 0.3 eV or more, it gave 33 the right sign and 1 almost no shift, but it gave the smaller shift of Si–H in silicon the wrong sign. All are lines of O, C, Si, Ge or As, so no metal's line was checked, and none was measured at a lone defect in a bulk crystal. They are of the same bond at a surface, at an interface or in a film, where its strain, screening and charge differ. Our shift was too large in 13 of the 14 where our defect was charged (mostly O–H), and too small in 15 of the 22 where it was neutral. On 6 shifts between two forms of a guest, mostly in heavily doped or implanted samples, r²SCAN's mean miss was 2.55 eV (89%), with every sign right. Most of that miss is from two shifts in SiO₂ between forms of opposite charge, which it made about 2.5 times too large.", "known_error": "In our tests in r²SCAN, a cell about twice as large moved 35 shifts at 16 charged defects by a mean 0.02 eV (1.5% of their mean size) and at most 0.08, and 12 shifts at 6 neutral ones by a mean 0.04 eV (6%) and at most 0.15, at a deep defect in silicon. A cutoff of 600 eV with harder PAW files for the light elements moved 20 shifts by a mean 0.01 eV (0.7%). Like atoms' core levels in the perfect cells differ by up to 0.04 eV, and mostly by under 0.01, so a shift of under 0.1 eV means little. Searching 61 defects again, with three times the random moves, found a lower state at 7 of their 183 stable charges (4%).", "notes": ["For Be 1s, r²SCAN's initial-state shifts are rough, and so are its screening parts. The whole shifts aren't affected."], "lines": [{"line": "Be 1s", "atom": "Be1", "which": "the defect's own Be", "neighbours_in_r²SCAN": "4 N at 1.80 to 1.92 Å", "Bader_charge_in_r²SCAN_e": 1.71, "against": "the line of Be_Al(-1) in the same crystal", "shift_eV": {"r²SCAN": 0.57, "HSE06": 0.57, "PBEsol": 0.55}, "agreement_between_methods": "The three methods agree on the sign. They span 0.02 eV, or 4% of their mean size.", "alignment_and_images_included_in_r²SCAN_eV": 0.41, "reference_sites_in_r²SCAN": [{"neighbours": "4 N at 1.83 to 1.84 Å", "Bader_charge_e": 1.71}]}, {"line": "Ge 2p", "atom": "Ge2", "which": "the defect's own Ge", "neighbours_in_r²SCAN": "4 N at 1.86 to 1.89 Å", "Bader_charge_in_r²SCAN_e": 2.02, "against": "the line of Ge_Al(+1) in the same crystal", "shift_eV": {"r²SCAN": -0.63, "HSE06": -0.63, "PBEsol": -0.6}, "agreement_between_methods": "The three methods agree on the sign. They span 0.03 eV, or 5% of their mean size.", "parts_in_r²SCAN_eV": {"initial_state": -0.62, "screening": -0.01}, "alignment_and_images_included_in_r²SCAN_eV": -0.47, "reference_sites_in_r²SCAN": [{"neighbours": "4 N at 1.87 to 1.88 Å", "Bader_charge_e": 2.03}]}, {"line": "N 1s", "atom": "N6", "which": "the N whose bonds the defect changes most, or one of several such, which is on or near a site of its own, 1.9 Å from the nearest part of the defect", "neighbours_in_r²SCAN": "1 Ge at 1.86 Å, 2 Al at 1.90 Å and 1 Be at 1.92 Å", "Bader_charge_in_r²SCAN_e": -2.1, "against": "the line of N in the perfect crystal", "shift_eV": {"r²SCAN": 0.27, "HSE06": 0.29, "PBEsol": 0.29}, "agreement_between_methods": "The three methods agree on the sign. They span 0.02 eV, or 7% of their mean size.", "parts_in_r²SCAN_eV": {"initial_state": 0.49, "screening": -0.22}, "alignment_and_images_included_in_r²SCAN_eV": -0.06, "reference_sites_in_r²SCAN": [{"neighbours": "4 Al at 1.89 to 1.90 Å", "Bader_charge_e": -2.41}]}], "structure_in_r²SCAN": {"shape": "One Be lies on a 4-fold site of Al, with 4 N at 1.80 to 1.92 Å. One Ge lies on a 4-fold site of Al, with 4 N at 1.86 to 1.89 Å. Those two atoms are 3.08 Å apart.", "largest_force_eV_per_Å": 0.03, "triplet_above_the_closed_shell_at_this_structure_and_k_point_eV": 5.46, "nearest_and_most_shifted_atoms": {"columns": "atom, x, y and z (Å from the defect's middle), Bader charge (e), and initial-state shift (eV; Al 2p, Be 1s, Ge 2p and N 1s) from its own site in the perfect crystal, or for one of the defect's own atoms from its reference", "rows": ["Be1 0.791 0.457 1.243 +1.71 +0.53", "Ge2 -0.791 -0.457 -1.243 +2.02 -0.62", "N3 0.741 0.427 3.041 -2.41 -0.51", "N4 0.745 2.162 0.632 -2.41 -0.44", "N5 2.247 -0.436 0.631 -2.41 -0.44", "N6 -0.780 -0.449 0.614 -2.10 +0.49", "N7 0.728 0.420 -1.903 -2.14 +0.78", "N8 -2.343 0.419 -1.885 -2.15 +0.91", "N9 -0.807 -2.238 -1.885 -2.15 +0.91", "Al10 0.743 2.195 3.647 +2.41 -0.22", "Al11 2.273 -0.453 3.647 +2.41 -0.22", "Al12 2.277 3.085 1.195 +2.41 -0.21", "Al13 3.813 0.430 1.196 +2.41 -0.20", "Al14 -0.783 -0.451 3.661 +2.41 -0.20", "Al15 -0.793 -2.252 1.207 +2.41 +0.01", "Al16 -2.349 0.440 1.207 +2.41 +0.00"]}, "references": {"Be_Al(-1)": "One Be lies on a 4-fold site of Al, with 4 N at 1.83 to 1.84 Å.", "Ge_Al(+1)": "One Ge lies on a 4-fold site of Al, with 4 N at 1.87 to 1.88 Å."}, "primitive_cell_Å": ["3.1071 0.0000 0.0000", "-1.5536 2.6908 0.0000", "0.0000 0.0000 4.9789"], "supercell_matrix": [[-4, 0, 0], [1, -2, 2], [2, 5, 0]], "nearest_image_Å": 12.4}, "run_times": ["r²SCAN relaxation in VASP, with core levels and a triplet's single point, 3 runs (160 atoms): 377 to 535 s each on 16 vCPUs (AMD EPYC, Intel Xeon).", "r²SCAN relaxation of the perfect cell in VASP, with core levels (160 atoms): 212 s on 16 vCPUs (AMD EPYC).", "r²SCAN single point in VASP, and its Bader charges in critic2, 4 runs (160 atoms): 324 to 607 s each on 16 vCPUs (AMD EPYC, Intel Xeon).", "r²SCAN single points without a core hole and with each, in VASP, from a semilocal warm-up, 4 runs (160 atoms): 304 to 1,123 s each on 16 vCPUs (AMD EPYC, Intel Xeon).", "HSE06 single point without a core hole, in VASP, from a semilocal warm-up, 4 runs (160 atoms): 476 to 840 s each on 16 vCPUs (AMD EPYC).", "HSE06 single point with a core hole, in VASP, from a semilocal warm-up, 6 runs (160 atoms): 332 to 913 s each on 16 vCPUs (AMD EPYC, Intel Xeon).", "PBEsol single points without a core hole and with each, in VASP, from a semilocal warm-up, 4 runs (160 atoms): 103 to 497 s each on 16 vCPUs (AMD EPYC).", "PBEsol single point without a core hole, in VASP, from a semilocal warm-up (160 atoms): 184 s on 16 vCPUs (AMD EPYC)."]}